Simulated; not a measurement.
{"formula": "Au4Al", "space_group": "I4/m", "property": "plasma frequency and Fermi velocity", "method": {"name": "r²SCAN", "program": "The DFT code and BoltzTraP2 26.3.1", "known_error": "In our tests on 28 metals, its plasma frequencies missed the measured ones by 13% in the median and were mostly too high, most of all in the magnets Fe and FeSn, at 1.7 and 2.6 times the measured."}, "notes": ["BoltzTraP2 interpolated the bands from 860 irreducible k-points. The sums over the Fermi surface are at 300 K, without spin–orbit coupling. The plasma frequency is Drude's, unscreened. All electrons are taken to have one mean free path λ, which isn't calculated. Correlations that make electrons heavier are left out."], "caution": "The crystal's structure or ground state is in some doubt; see the notes after the results.", "structure": {"cell": {"a": 7.532, "c": 2.995}, "sites": [["Au", "8h", 0.2229, 0.4217, 0], ["Al", "2a", 0, 0, 0]], "relaxed_in": "r²SCAN", "starting_structure": "a calculated one from the Alexandria database"}, "values": {"plasma_frequency_eV": 7.54, "rms_fermi_velocity_1e5_m_per_s": 12.2, "resistivity_times_mean_free_path_1e-16_ohm_m2": 10.9, "lowest_plasma_frequency_eV": 7.26, "highest_plasma_frequency_eV": 8.07, "resistivity_times_mean_free_path_along_best_axis_1e-16_ohm_m2": 9.42, "resistivity_times_mean_free_path_along_worst_axis_1e-16_ohm_m2": 11.8}, "ground_state": {"method": "r²SCAN", "program": "dft", "energy_above_hull_meV_per_atom": 19, "magnetic_order": "none"}, "notes_on_the_results": {"notes": ["The plasma frequency is 7.26 eV in the ab plane and 8.07 along c, with a root mean square of 7.54. On their own k-mesh, these sums have 0.25 states per eV and atom at the Fermi level.", "The resistivity times λ is 11.8 × 10⁻¹⁶ Ω m² in the ab plane and 9.42 along c, with a harmonic mean of 10.9.", "The remaining notes are on the crystal's structure and ground state.", "The crystal lies 19 meV per atom above another structure of this formula, a measured one (COD 1523317) in space group P2_13."]}, "run_times": {"this_property": ["r²SCAN single point with band energies, 4 runs (5 atoms, 648 k-points): from 6 s (bands at 143 k-points) to 19 s (bands at 320 k-points) on 4 vCPUs, summing to 49 s.", "r²SCAN single point with band energies (5 atoms, 648 k-points, bands at 860 k-points): 6 s on 16 vCPUs (AMD EPYC).", "BoltzTraP2, band interpolation and Boltzmann transport, 3 runs (5 atoms, 4 bands): from 9 s (404 irreducible k-points) to 13 s (860 irreducible k-points) on 4 vCPUs (AMD EPYC), summing to 33 s.", "Together these used 7.1 vCPU-minutes."]}}